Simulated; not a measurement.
{"material": "amorphous SiO₂/largely crystalline HfO₂ with an oxide layer of 75% Dy and 25% Sm", "family": "dipole layers between amorphous silica and largely crystalline hafnia", "design": {"dopant": "Dy", "codopant": "Sm", "share": 25}, "added_cations_1e14_per_cm2": {"Dy": 5.44, "Sm": 1.81}, "method": "Learned potentials made this structure. NEP89 quenched the two films, and PET-MAD relaxed them, and then, with every mass set to 25 u, melted the middle of the stack at 5000 K, held it at 3200 K for 4.5 ps, cooled it to 1400 K in 9 ps and then to 100 K, and relaxed it. r²SCAN in our DFT code at 500 eV (PAW, Γ point, dipole correction) then relaxed it for up to 12 steps, towards 0.12 eV/Å. Atoms tagged 0 stayed where the potentials put them, and those tagged 2 moved as one body. The undoped stacks' and crystalline oxides' values were calculated beforehand in our DFT code, with the same PAW files. A threshold shift is the vacuum step of a blank, which is the same stack with a layer of HfO₂, less this stack's. The learned potential is poor for open 4f shells, so it melted Y in place of Dy, and only the DFT relaxation tells the two apart. There Dy is trivalent, with its 4f electrons held in the core, so their levels are left out of the gap. The learned potential is poor for open 4f shells, so it melted Y in place of Sm, and only the DFT relaxation tells the two apart. There Sm is trivalent, with its 4f electrons held in the core, so their levels are left out of the gap.", "check_against_measurements": "This method missed its check: for six elements, differences between mean shifts were 0.32 V off, where 0.25 was allowed and predicting no change gives 0.44. That supports a large change's direction, and not its size. The other quantities are unchecked. Measured with Dy alone, in other stacks: about −0.25 V from a 1 nm cap, of which an unknown share reached the interface (Van Elshocht et al., Journal of Vacuum Science and Technology B 27, 209, 2009). No measured shift was compared for Sm.", "limits": "There is no silicon channel, gate metal or fixed charge, and the layer was put at the interface by hand. The potentials have no explicit long-range electrostatics. PET-MAD's energies favour large dipoles more than r²SCAN's do, so it probably exaggerates differences between layers. The slab's free faces can set its gap. The melt's height is fixed by an assumed volume for each oxide, which the added thickness mostly repeats.", "note": "This is one small glass. Its step scatters from glass to glass by 0.6 to 1.2 V, depending on the layer, so only the mean of many is a prediction. A state's shares are as our DFT code divides it among the atoms, and another division would give other shares.", "caution": "Some of these results are doubtful; see the notes after them.", "zero_of_the_shifts": "The blank only adds HfO₂ to HfO₂, which should shift nothing, yet its vacuum step lies 0.26 ± 0.05 V from that of the stack with no layer, for an unknown cause. So the zero of these shifts is unsure by about that much, and those from the blank were mostly more negative than the measured ones.", "threshold_shift_of_all_cells_V": {"mean": -0.396, "standard_error": 0.062, "cells": 128, "mean_from_the_stack_with_no_layer": -0.131}, "r2SCAN": {"vacuum_step_hafnia_less_silica_eV": -2.061, "slab_gap_eV": 3.69, "highest_filled_state_shares": {"O": 0.94, "Si": 0.03, "Hf": 0.01, "Dy": 0.03, "Sm": 0.0}, "lowest_empty_state_shares": {"O": 0.46, "Si": 0.0, "Hf": 0.54, "Dy": 0.0, "Sm": 0.0}, "threshold_shift_V": 1.034, "largest_force_left_eV_per_angstrom": 0.075, "dopants": {"Dy": {"effective_coordination_number": 5.21, "oxygen_bond_angstrom": 2.264, "share_of_its_oxygens_on_Si": 0.48, "share_of_its_oxygens_on_Hf": 0.55}, "Sm": {"effective_coordination_number": 6.31, "oxygen_bond_angstrom": 2.395, "share_of_its_oxygens_on_Si": 0.38, "share_of_its_oxygens_on_Hf": 0.54}}, "Si_O_Si_bridges": 42, "oxygens_on_one_Si": 12, "O_O_bonds": 0}, "structure_from_the_learned_potentials": {"cell_angstrom": [10.5, 10.5, 29.0], "elements": "O Si O Si O O O O O O Si O Si O O O O Si O Si O O O Si O O Si O O O O Si Si Si O O Si O Si O O O O O O O Si Si Si O Si O Si Si O Si O O O O Si O Si Si O O O O O O Si O O Hf O O O O O O O Hf O O Hf O O Hf Hf Hf Hf O O O O O Hf O O O O O Hf O Hf Hf Hf O Hf O Hf Hf O O O Hf O Hf Hf O O O O Hf O O O O O O Hf O O Hf O O Hf O O Hf Hf O O O O Dy Dy Dy Dy O O O Sm O O Dy O O O Sm O O O Dy", "tags": "10001100010110110101101110011001111100011100111000100111100001000000010011211212221112221112221121211221212112211211211221221222211222112112221111111111111111111111", "positions_angstrom": [[1.199, 3.345, 10.266], [8.499, 0.38, 6.4], [6.005, 5.307, 7.993], [9.253, 5.872, 6.935], [9.314, 10.468, 13.242], [6.874, 3.506, 9.938], [2.183, 1.842, 8.181], [8.112, 10.235, 7.844], [0.698, 2.908, 6.261], [6.224, 9.092, 9.51], [9.8, 2.844, 7.108], [8.093, 5.893, 10.626], [0.995, 1.939, 9.36], [5.594, 0.103, 7.374], [3.091, 4.081, 11.996], [9.966, 7.745, 12.685], [1.512, 9.627, 7.85], [7.025, 8.759, 10.876], [10.091, 1.973, 8.444], [9.04, 6.99, 9.814], [4.376, 4.261, 9.691], [7.318, 10.379, 5.388], [6.667, 1.024, 9.686], [4.147, 4.955, 11.118], [7.006, 9.887, 12.059], [7.854, 5.862, 6.103], [1.434, 7.113, 6.086], [2.219, 1.051, 13.103], [2.958, 8.578, 9.757], [1.994, 0.681, 5.821], [9.397, 4.352, 7.474], [0.546, 6.988, 11.807], [2.931, 1.278, 14.483], [1.425, 3.914, 11.789], [0.954, 5.472, 12.162], [4.24, 8.858, 12.185], [5.011, 2.874, 6.186], [5.503, 6.865, 5.885], [4.252, 7.87, 5.893], [8.513, 8.442, 10.328], [1.797, 8.068, 11.953], [0.913, 0.72, 10.381], [9.069, 6.907, 8.199], [4.816, 9.271, 5.177], [0.085, 6.898, 10.253], [3.637, 6.462, 11.002], [7.866, 0.558, 12.893], [2.5, 8.381, 8.242], [2.096, 2.129, 6.577], [8.59, 2.023, 6.378], [3.294, 8.025, 11.238], [5.71, 4.23, 5.604], [5.738, 3.947, 8.869], [7.059, 5.974, 11.911], [9.852, 2.193, 15.717], [6.728, 2.141, 10.852], [0.551, 3.13, 12.87], [1.685, 7.072, 7.706], [0.053, 6.23, 5.968], [9.991, 10.393, 6.094], [1.025, 9.971, 6.32], [8.023, 1.811, 11.847], [6.66, 10.376, 8.556], [6.28, 5.552, 6.392], [3.852, 8.416, 7.36], [5.303, 1.534, 5.304], [3.381, 3.003, 6.151], [5.571, 2.79, 7.73], [1.128, 8.597, 5.491], [3.752, 2.238, 19.139], [5.718, 0.02, 5.751], [2.946, 6.941, 5.4], [9.651, 6.283, 15.217], [2.632, 9.288, 15.987], [6.455, 9.184, 22.003], [2.226, 7.227, 16.363], [9.622, 7.632, 17.646], [6.452, 3.937, 22.004], [5.615, 5.071, 11.909], [8.205, 3.611, 23.815], [8.205, 8.862, 23.816], [4.703, 5.051, 22.298], [1.475, 0.191, 20.16], [1.274, 2.319, 18.163], [10.006, 3.461, 17.62], [9.953, 9.185, 21.999], [1.211, 1.168, 23.763], [8.203, 10.3, 22.29], [0.483, 6.298, 16.676], [2.059, 2.252, 20.027], [0.153, 0.616, 16.853], [9.957, 1.21, 21.808], [4.705, 1.168, 23.762], [2.951, 3.938, 22.005], [4.395, 10.114, 20.143], [8.189, 5.417, 20.084], [4.705, 10.299, 22.29], [4.779, 5.389, 20.154], [1.202, 3.609, 23.823], [1.345, 9.61, 17.665], [9.289, 1.61, 18.055], [6.454, 6.461, 21.813], [2.953, 7.715, 23.394], [10.396, 5.361, 18.437], [2.953, 2.462, 23.39], [4.285, 6.587, 16.787], [9.954, 2.464, 23.391], [1.304, 7.45, 19.693], [2.608, 9.234, 19.266], [1.199, 8.862, 23.817], [1.204, 5.049, 22.297], [9.764, 6.869, 19.598], [9.009, 9.995, 16.41], [2.956, 1.215, 21.802], [6.769, 10.272, 17.922], [2.855, 5.914, 19.616], [4.7, 3.609, 23.818], [6.55, 6.41, 19.697], [5.092, 0.65, 18.534], [9.957, 3.934, 22.004], [8.197, 1.172, 23.76], [7.921, 7.956, 19.505], [1.21, 6.421, 23.766], [1.202, 10.301, 22.289], [2.05, 1.16, 15.898], [2.958, 6.465, 21.81], [2.952, 9.189, 22.008], [9.953, 6.46, 21.813], [8.206, 6.42, 23.768], [4.4, 8.147, 15.55], [7.786, 8.652, 17.408], [6.452, 1.211, 21.804], [4.705, 8.858, 23.816], [6.455, 7.712, 23.395], [5.123, 5.228, 15.559], [0.693, 4.358, 16.152], [9.954, 7.717, 23.392], [1.568, 4.375, 20.179], [3.785, 7.529, 18.727], [6.452, 2.463, 23.388], [8.206, 5.05, 22.295], [4.704, 6.418, 23.772], [3.748, 2.662, 14.731], [6.3, 6.748, 17.67], [7.426, 3.382, 14.704], [7.314, 5.602, 15.68], [0.814, 10.296, 12.254], [9.758, 3.916, 14.344], [5.479, 9.224, 13.93], [3.901, 10.471, 14.738], [3.741, 10.065, 17.649], [7.659, 5.597, 13.334], [5.516, 3.47, 13.701], [7.36, 8.05, 15.501], [6.49, 7.504, 11.782], [3.32, 3.0, 16.965], [8.238, 4.095, 17.046], [5.531, 2.27, 11.902], [3.159, 5.084, 17.776], [7.56, 1.788, 16.323], [5.425, 2.09, 17.114], [6.935, 0.622, 14.238], [0.914, 9.404, 14.96], [9.418, 8.554, 14.581]]}, "structure_after_r2SCAN": {"cell_angstrom": [10.5, 10.5, 29.0], "elements": "O Si O Si O O O O O O Si O Si O O O O Si O Si O O O Si O O Si O O O O Si Si Si O O Si O Si O O O O O O O Si Si Si O Si O Si Si O Si O O O O Si O Si Si O O O O O O Si O O Hf O O O O O O O Hf O O Hf O O Hf Hf Hf Hf O O O O O Hf O O O O O Hf O Hf Hf Hf O Hf O Hf Hf O O O Hf O Hf Hf O O O O Hf O O O O O O Hf O O Hf O O Hf O O Hf Hf O O O O Dy Dy Dy Dy O O O Sm O O Dy O O O Sm O O O Dy", "tags": "10001100010110110101101110011001111100011100111000100111100001000000010011211212221112221112221121211221212112211211211221221222211222112112221111111111111111111111", "positions_angstrom": [[1.207, 3.333, 10.204], [8.499, 0.38, 6.4], [6.005, 5.307, 7.993], [9.253, 5.872, 6.935], [9.528, 10.401, 13.07], [6.912, 3.511, 9.899], [2.183, 1.842, 8.181], [8.112, 10.235, 7.844], [0.698, 2.908, 6.261], [6.286, 9.054, 9.476], [9.8, 2.844, 7.108], [8.042, 5.874, 10.57], [0.998, 1.92, 9.332], [5.594, 0.103, 7.374], [3.085, 4.069, 11.962], [9.828, 7.475, 12.59], [1.512, 9.627, 7.85], [7.149, 8.737, 10.797], [10.091, 1.973, 8.444], [9.081, 6.906, 9.801], [4.356, 4.172, 9.659], [7.318, 10.379, 5.388], [6.682, 1.016, 9.666], [4.126, 4.907, 11.058], [7.168, 9.901, 11.931], [7.854, 5.862, 6.103], [1.434, 7.113, 6.086], [2.607, 1.013, 12.885], [2.894, 8.594, 9.779], [1.994, 0.681, 5.821], [9.397, 4.352, 7.474], [0.499, 6.772, 11.8], [3.238, 1.225, 14.302], [1.464, 3.764, 11.748], [0.825, 5.242, 12.268], [4.178, 8.726, 12.183], [5.011, 2.874, 6.186], [5.503, 6.865, 5.885], [4.252, 7.87, 5.893], [8.629, 8.392, 10.284], [1.75, 7.845, 11.927], [0.95, 0.696, 10.336], [9.069, 6.907, 8.199], [4.816, 9.271, 5.177], [0.106, 6.634, 10.232], [3.613, 6.396, 10.826], [8.08, 0.529, 12.759], [2.5, 8.381, 8.242], [2.096, 2.129, 6.577], [8.59, 2.023, 6.378], [3.242, 7.915, 11.205], [5.71, 4.23, 5.604], [5.738, 3.947, 8.869], [7.027, 5.985, 11.849], [10.21, 2.133, 15.697], [6.796, 2.14, 10.802], [0.709, 2.811, 12.779], [1.685, 7.072, 7.706], [0.053, 6.23, 5.968], [9.991, 10.393, 6.094], [1.025, 9.971, 6.32], [8.132, 1.821, 11.755], [6.66, 10.376, 8.556], [6.28, 5.552, 6.392], [3.852, 8.416, 7.36], [5.303, 1.534, 5.304], [3.381, 3.003, 6.151], [5.571, 2.79, 7.73], [1.128, 8.597, 5.491], [4.077, 2.12, 18.977], [5.718, 0.02, 5.751], [2.946, 6.941, 5.4], [9.932, 6.172, 15.046], [2.895, 9.183, 15.696], [6.769, 8.964, 21.744], [2.528, 7.116, 16.125], [9.91, 7.516, 17.456], [6.766, 3.717, 21.745], [5.594, 5.102, 11.802], [8.519, 3.391, 23.556], [8.519, 8.642, 23.557], [5.017, 4.832, 22.039], [1.776, 0.03, 19.897], [1.629, 2.188, 17.969], [10.311, 3.408, 17.518], [10.268, 8.965, 21.74], [1.525, 0.949, 23.504], [8.517, 10.08, 22.03], [0.79, 6.211, 16.473], [2.396, 2.097, 19.845], [0.489, 0.595, 16.838], [10.271, 0.991, 21.549], [5.019, 0.949, 23.503], [3.265, 3.718, 21.746], [4.698, 9.945, 19.901], [8.518, 5.258, 19.834], [5.019, 10.079, 22.031], [5.08, 5.214, 19.906], [1.516, 3.389, 23.564], [1.634, 9.439, 17.388], [9.634, 1.565, 18.045], [6.768, 6.241, 21.554], [3.267, 7.495, 23.135], [10.796, 5.306, 18.274], [3.267, 2.242, 23.131], [4.58, 6.507, 16.579], [10.268, 2.245, 23.132], [1.625, 7.346, 19.494], [2.908, 9.084, 18.999], [1.514, 8.642, 23.558], [1.518, 4.83, 22.038], [10.069, 6.766, 19.405], [9.364, 9.946, 16.328], [3.27, 0.995, 21.543], [7.078, 10.2, 17.761], [3.148, 5.775, 19.374], [5.014, 3.389, 23.559], [6.862, 6.233, 19.455], [5.361, 0.529, 18.309], [10.271, 3.714, 21.745], [8.511, 0.952, 23.501], [8.208, 7.815, 19.336], [1.524, 6.202, 23.507], [1.517, 10.081, 22.03], [2.297, 1.0, 15.672], [3.272, 6.245, 21.551], [3.266, 8.97, 21.749], [10.268, 6.241, 21.554], [8.52, 6.201, 23.509], [4.684, 8.048, 15.32], [8.106, 8.578, 17.264], [6.766, 0.992, 21.545], [5.019, 8.639, 23.557], [6.769, 7.493, 23.136], [5.449, 5.132, 15.446], [1.027, 4.278, 16.015], [10.268, 7.497, 23.133], [1.871, 4.204, 19.948], [4.098, 7.388, 18.524], [6.766, 2.244, 23.129], [8.52, 4.831, 22.036], [5.018, 6.198, 23.513], [3.972, 2.633, 14.618], [6.601, 6.66, 17.469], [7.888, 3.347, 14.61], [7.654, 5.572, 15.572], [1.095, 10.29, 12.199], [10.092, 3.834, 14.259], [5.698, 9.139, 13.715], [4.222, 10.434, 14.573], [4.023, 9.953, 17.408], [7.543, 5.526, 13.276], [5.868, 3.501, 13.663], [7.689, 7.989, 15.388], [6.552, 7.554, 11.776], [3.582, 2.903, 16.799], [8.574, 4.074, 16.977], [5.609, 2.255, 11.847], [3.446, 4.985, 17.544], [7.879, 1.645, 16.218], [5.668, 1.99, 16.916], [7.192, 0.574, 14.125], [1.274, 9.205, 14.528], [9.684, 8.514, 14.432]]}, "notes_on_the_results": {"known_limit": "Where our DFT code holds a lanthanide's 4f shell in the core, it uses pslibrary's PAW files with an added f projector. That projector was set by agreement with VASP, so a repeat in VASP isn't wholly independent. "}, "run_times": ["melt and quench of 2 cells with the learned potential PET-MAD, 64 runs (164 atoms): 2,102 to 5,793 s each on 4 vCPUs (AMD EPYC, Intel Xeon).", "r²SCAN relaxation in our DFT code, 128 runs (164 atoms): 162 to 1,256 s each on 16 vCPUs (AMD EPYC, Intel Xeon).", "HSE06 single point in our DFT code, 4 runs (164 atoms): 432 to 1,277 s each on 16 vCPUs (AMD EPYC, Intel Xeon)."]}